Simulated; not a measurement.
{"formula": "C8H6ClN3O", "space_group": "P-1", "property": "Bader charges", "method": {"name": "r²SCAN+rVV10, with Bader's analysis of the density", "program": "our DFT code", "known_error": "In our tests on over 100 crystals, our DFT code's and VASP's mean charges of an element differed by 0.01 e in the median, and by about 0.3 e at most, in perchlorates, where our DFT code's match a calculation with all the electrons."}, "notes": ["Sites are numbered by element in the order of the structure's list, and are given only where an element's atoms differ by 0.05 e or more.", "A Bader charge is not an oxidation state: in a salt it's usually smaller, and in an alloy it also counts how the atoms share the space.", "Our own script averages the atoms' charges, and gives any maximum of the density on a bond between two like atoms of a non-metal or metalloid to those atoms.", "The remaining notes are on the crystal's structure and ground state.", "In a crystal of molecules, the gap in r²SCAN+rVV10 was typically 35 to 45% narrower than by G₀W₀ in our tests."], "structure": {"cell": {"a": 6.492, "b": 6.887, "c": 9.235, "alpha": 81.89, "beta": 86.67, "gamma": 71.15}, "sites": [["C", "2i", 0.0282, 0.2529, 0.4729], ["C", "2i", 0.044, 0.127, 0.7303], ["C", "2i", 0.0485, 0.3763, 0.2048], ["C", "2i", 0.1494, 0.1622, 0.599], ["C", "2i", 0.1814, 0.8198, 0.2663], ["C", "2i", 0.1978, 0.6952, 0.522], ["C", "2i", 0.3027, 0.7324, 0.3912], ["C", "2i", 0.4048, 0.3111, 0.2048], ["H", "2i", 0.1364, 0.0576, 0.8289], ["H", "2i", 0.2124, 0.4493, 0.0105], ["H", "2i", 0.2913, 0.6284, 0.6197], ["H", "2i", 0.3251, 0.1144, 0.5935], ["H", "2i", 0.4779, 0.6934, 0.3876], ["H", "2i", 0.433, 0.6946, 0.8331], ["O", "2i", 0.1435, 0.5705, 0.8335], ["N", "2i", 0.1365, 0.2914, 0.3409], ["N", "2i", 0.2254, 0.3877, 0.1197], ["N", "2i", 0.3589, 0.2505, 0.3388], ["Cl", "2i", 0.3169, 0.866, 0.1029]], "relaxed_in": "r²SCAN+rVV10", "starting_structure": "a measured one from the Crystallography Open Database"}, "values": {"mean_charges_e": {"C": 0.43, "H": 0.18, "O": -1.27, "N": -1.01, "Cl": -0.28}, "charges_of_unlike_sites_e": {"C1": 0.35, "C2": 0.01, "C3": 1.92, "C4": 0.01, "C5": 0.02, "C6": 0.01, "C7": 0.03, "C8": 1.12, "H1": 0.08, "H2": 0.55, "H3": 0.11, "H4": 0.11, "H5": 0.09, "H6": 0.17, "N1": -0.92, "N2": -1.36, "N3": -0.76}, "mean_basin_volumes_Å3": {"C": 9.2, "H": 5.1, "O": 18.3, "N": 12.8, "Cl": 31.2}}, "ground_state": {"method": "r²SCAN+rVV10", "program": "our DFT code", "energy_above_hull_meV_per_atom": 282, "magnetic_order": "none"}, "notes_on_the_results": {"notes": ["The remaining notes are on the crystal's structure and ground state.", "Its volume ends 6% smaller than in the measured structure from which it began. The calculation leaves out thermal and zero-point expansion."]}, "run_times": {"this_property": ["Our DFT code, r²SCAN+rVV10 single point with Bader charges (38 atoms, 100 k-points): 15 s on 16 vCPUs (AMD EPYC)."]}}